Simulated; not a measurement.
{"formula": "Na2LiScBr6", "space_group": "R3", "property": "spin–orbit splittings at the band edges", "method": {"name": "r²SCAN with spin–orbit coupling", "program": "dft", "known_error": "In our tests on 11 semiconductors with no atom heavier than tellurium, r²SCAN's split-off energies were typically 5% under the measured ones (in Carrier and Wei, arXiv:cond-mat/0403409), while its gaps are usually too narrow, and its spin splittings have had only one test against measurement (Sakano et al., arXiv:1205.3005)."}, "notes": ["The bands, and so the gap, were made self-consistent with spin–orbit coupling, with no atom moved.", "Coordinates of k are in the reciprocal axes of the conventional cell.", "The remaining notes are on the crystal's structure and ground state.", "The gap of a halide in r²SCAN+rVV10 is typically 25 to 35% too narrow, by our tests."], "caution": "Some of these results are doubtful; see the notes after them.", "values": {"r²SCAN_gap_without_the_coupling_eV": 3.6, "r²SCAN_gap_with_the_coupling_eV": 3.47, "valence_top_at": "Γ", "conduction_bottom_at": "zone-boundary point k = (0.5, 0, 0.5)", "valence_spin_splitting_meV": 0, "valence_spin_splitting_coefficient_α_eV_Å": "under 0.05", "conduction_spin_splitting_meV": 0, "conduction_spin_splitting_coefficient_α_eV_Å": "under 0.05"}, "structure": {"cell": {"a": 7.064, "c": 18.653}, "sites": [["Na", "3a", 0, 0, 0], ["Na", "3a", 0, 0, 0.4932], ["Li", "3a", 0, 0, 0.2023], ["Sc", "3a", 0, 0, 0.6931], ["Br", "9b", 0.0035, 0.3821, 0.4387], ["Br", "9b", 0.0491, 0.7008, 0.2736]], "relaxed_in": "r²SCAN+rVV10", "starting_structure": "a calculated one from the Alexandria database"}, "ground_state": {"method": "r²SCAN+rVV10", "program": "dft", "energy_above_hull_meV_per_atom": 23, "magnetic_order": "none"}, "notes_on_the_results": {"notes": ["Without the coupling, the valence edge at Γ has three levels within 129 meV. With it, the second pair of levels there lies 101 meV lower than the first, and the third 249 meV lower. The closest fit to one threefold level has a split-off energy of 175 meV. That doesn't count as a value, since without the coupling another level lies only 85 meV beyond them, and may be among those pairs.", "Without the coupling, the conduction edge at the zone-boundary point k = (0.5, 0, 0.5) has three levels within 191 meV. With it, the second pair of levels there lies 74 meV higher than the first, and the third 195 meV higher. The closest fit to one threefold level has a split-off energy of 36 meV. That doesn't count as a value, since unrelated levels can fit so small an energy by chance.", "Spins at the valence edge: the band's two branches lie within 1 meV of each other. Near Γ they have no splitting that is linear in k, or one with a coefficient under 0.05 eV Å. The fit gives about 0.028, which is too small to be resolved here.", "Spins at the conduction edge: the band's two branches lie within 1 meV of each other. Near the zone-boundary point k = (0.5, 0, 0.5) they have no splitting that is linear in k, or one with a coefficient under 0.05 eV Å. The fit gives about 0.006, which is too small to be resolved here."]}, "run_times": {"this_property": ["r²SCAN single point, 2 runs (10 atoms): 12 s (50 k-points) and 25 s (162 k-points) on 4 vCPUs (Intel Xeon).", "r²SCAN single point with band energies, 2 runs (10 atoms, 50 k-points): 16 s (bands at 10 k-points) and 29 s (bands at 41 k-points) on 4 vCPUs (Intel Xeon).", "r²SCAN+SOC single point with band energies (10 atoms, 50 k-points, with a search for the band edges over many further k-points): 19 s on 16 vCPUs (Intel Xeon).", "Together these used 11 vCPU-minutes."]}}